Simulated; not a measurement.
{"formula": "Y6OsI10", "space_group": "P-1", "property": "spin–orbit splittings at the band edges", "method": {"name": "r²SCAN with spin–orbit coupling", "program": "dft", "known_error": "In our tests on 11 semiconductors with no atom heavier than tellurium, r²SCAN's split-off energies were typically 5% under the measured ones (in Carrier and Wei, arXiv:cond-mat/0403409), while its gaps are usually too narrow, and its spin splittings have had only one test against measurement (Sakano et al., arXiv:1205.3005)."}, "notes": ["The bands, and so the gap, were made self-consistent with spin–orbit coupling, with no atom moved.", "The crystal has an inversion, which with time reversal keeps every level twofold, so no band's spins are split.", "Coordinates of k are in the reciprocal axes of the conventional cell."], "caution": "The crystal's structure or ground state is in some doubt; see the notes after the results.", "structure": {"cell": {"a": 7.632, "b": 9.481, "c": 9.676, "alpha": 107.84, "beta": 97.28, "gamma": 105.02}, "sites": [["Y", "2i", 0.0283, 0.7259, 0.9195], ["Y", "2i", 0.1154, 0.0409, 0.7504], ["Y", "2i", 0.3637, 0.1328, 0.1723], ["Os", "1a", 0, 0, 0], ["I", "2i", 0.0882, 0.3719, 0.8185], ["I", "2i", 0.2034, 0.7301, 0.6438], ["I", "2i", 0.2723, 0.0919, 0.4676], ["I", "2i", 0.3593, 0.4622, 0.2773], ["I", "2i", 0.4479, 0.8105, 0.0917]], "relaxed_in": "r²SCAN+rVV10", "starting_structure": "a calculated one from the Materials Project"}, "values": {"r²SCAN_gap_without_the_coupling_eV": 0.29, "r²SCAN_gap_with_the_coupling_eV": 0.26, "valence_top_at": "zone-boundary point k = (0.5, −0.5, 0)", "conduction_bottom_at": "near k = (0.08, 0.33, 0)", "valence_spin_splitting_meV": 0, "valence_spin_splitting_coefficient_α_eV_Å": 0, "conduction_spin_splitting_meV": 0, "conduction_spin_splitting_coefficient_α_eV_Å": 0}, "ground_state": {"method": "r²SCAN+rVV10", "program": "dft", "energy_above_hull_meV_per_atom": 0, "magnetic_order": "none"}, "notes_on_the_results": {"notes": ["Without the coupling, neither edge is a threefold level that lies clear of the other bands, so no split-off energy is given.", "The remaining notes are on the crystal's structure and ground state.", "In r²SCAN+rVV10, a gap as narrow as this crystal's is often half the real one, or less."]}, "run_times": {"this_property": ["r²SCAN single point (17 atoms, 18 k-points): 20 s on 4 vCPUs (AMD EPYC).", "r²SCAN single point (17 atoms, 80 k-points): 25 s on 16 vCPUs (AMD EPYC).", "r²SCAN single point with band energies, 2 runs (17 atoms, 36 k-points): 20 s (bands at 47 k-points) and 34 s (bands at 150 k-points) on 16 vCPUs (AMD EPYC).", "r²SCAN+SOC single point with band energies (17 atoms, 36 k-points, with a search for the band edges over many further k-points): 76 s on 16 vCPUs (AMD EPYC).", "Together these used 43 vCPU-minutes."]}}